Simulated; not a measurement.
{"formula": "Al8SbAs7", "space_group": "F-43m", "property": "a dopant's or impurity's charge states, levels and formation energy", "of": {"defect": "P on As's site", "site": ["As", "24g", 0.5005, 0.25, 0.25]}, "series": ["Guests on As's site in Al8SbAs7 (F-43m)", "P on As's site in different crystals"], "results": {"r²SCAN": {"method": {"name": "r²SCAN supercell at one k-point, searched from several starting structures in PBEsol, corrected for its size, and set against HSE06's band edges, with the energies of the states that are stable or nearly so from a larger supercell of 128 atoms at four k-points", "program": "VASP 6.6.1 for the supercells and the alignment of the band edges, and our DFT code for the host's permittivities, gap in HSE06 and competing phases, with our own scripts for the search, the relaxations and the size correction", "known_error": "As it's run here, against 16 measured levels of s and p elements on a site (12 in Si or Ge), this method was 0.09 eV off on average, or 7% of the gap (34% at worst), where guessing mid-gap is 31% off. That passed our mark. It gave no value for 2 more. The tests of the method as it's run here weren't blind: the calculation, and our rules for which values count, were refined after results on those cases had been seen, though nothing was fitted to them. Formation energies were checked only for 8 interstitial 3d metals in Si, and were 0.43 eV (16%) from measured ones on average, and mostly too low.", "formation_energies": "They are VASP's, all shifted by under 0.01 eV, which is our DFT code's difference from it on single points at a charge of 0, each with its own elements. That is because VASP's PAW files here are lighter."}, "values": {"host_band_gap_in_HSE06_eV": 1.65, "stable_charges": [0], "transition_levels": [], "formation_energy_with_fermi_level_at_valence_band_top_eV": {"0": 0.08}, "formation_energy_with_fermi_level_in_mid_gap_eV": 0.08, "growth_for_these_energies": {"favours_the_defect": "most", "chemical_potentials_from_elements_at_0_K_eV": {"P": -0.95, "As": -0.71}, "in_equilibrium_with": ["the phases into which the crystal would decompose, in its place", "solid AlAs from the Materials Project", "solid AlP from the Materials Project"]}}, "bader_charges": {"method": "Bader's partition of r²SCAN's density in our DFT code, on VASP's structures and spins, in units of e. They are usually much smaller than formal charges.", "by_the_cell's_charge": {"0": {"guest": -2.2, "atom_that_it_replaces": -2.09, "nearest_neighbours": [{"element": "Al", "count": 4, "mean_charge": 2.1, "in_the_perfect_crystal": 2.08}]}}}, "second_code": {"method": "Our DFT code repeated the stable states in r²SCAN as single points on VASP's structures and spins, with its own PAW files and its own energies of the elements. It then searched each for a lower electronic state, with the spin free and the atoms held. The structures, the band edges, any change in a larger supercell and any hydrogen-like estimate are taken from the first calculation, so those aren't checked.", "formation_energy_from_the_elements_in_mid_gap": {"VASP_eV": -0.16, "dft_eV": -0.16, "difference_as_percent": -2.5}, "search_by_charge": {"0": "It found no state more than 0.05 eV lower."}}}, "HSE06": {"method": {"name": "HSE06 supercell at one k-point, with the atoms relaxed from where r²SCAN left them after a search in PBEsol, and corrected for its size, with r²SCAN's changes of energy in a larger supercell of 128 atoms at four k-points", "program": "Our DFT code, after the semilocal runs in VASP 6.6.1, with our own scripts for the search, the relaxations and the size correction", "known_error": "As it's run here, against 18 measured levels of s and p elements on a site (13 in Si or Ge), this method was 0.08 eV off on average, or 9% of the gap (36% at worst), and mostly too high, where guessing mid-gap is 32% off. That passed our mark. The tests of the method as it's run here weren't blind: the calculation, and our rules for which values count, were refined after results on those cases had been seen, though nothing was fitted to them."}, "values": {"host_band_gap_eV": 1.66, "stable_charges": [0], "transition_levels": []}}, "DD-RSH-CAM": {"method": {"name": "DD-RSH-CAM supercell at one k-point, with the atoms relaxed from where r²SCAN left them after a search in PBEsol, and corrected for its size, with r²SCAN's changes of energy in a larger supercell of 128 atoms at four k-points", "program": "Our DFT code, after the semilocal runs in VASP 6.6.1, with our own scripts for the search, the relaxations and the size correction", "known_error": "As it's run here, against 16 measured levels of s and p elements on a site (13 in Si or Ge), this method was 0.10 eV off on average, or 10% of the gap (42% at worst), and mostly too high, where guessing mid-gap is 31% off. That passed our mark. It gave no value for 2 more. The tests of the method as it's run here weren't blind: the calculation, and our rules for which values count, were refined after results on those cases had been seen, though nothing was fitted to them."}, "values": {"host_band_gap_eV": 1.78, "stable_charges": [0], "transition_levels": []}}}, "agreement": "The functionals r²SCAN, HSE06 and DD-RSH-CAM agree that this defect stays neutral, with no donor or acceptor level. These results aren't independent: the hybrids start from r²SCAN's structures and spins, or from each other's, and try no other charge, and r²SCAN takes HSE06's band edges.", "formation_energy_from_the_elements_in_mid_gap": {"about": "The guest comes from its element at 0 K, and any atom that it replaces returns to its own, so no compound limits their chemical potentials. The Fermi level is in the middle of HSE06's gap, and each method has its own lowest charge there. The elements have r²SCAN's structures and magnetic orders in each method, but for weak moments and moves worth under 0.05 eV, and any change that r²SCAN found in a larger supercell is added in each. Unless it's noted otherwise, the r²SCAN and rev-vdW-DF2 values are VASP's, shifted by our DFT code's difference from it on single points in r²SCAN. The HSE06 value comes from the same code and supercells as its levels, with no dispersion forces. The rev-vdW-DF2 value comes from single points in VASP on r²SCAN's structures and spins, at each charge within 0.5 eV of the lowest in r²SCAN. HSE06's and rev-vdW-DF2's formation energies haven't been checked against measurements.", "r²SCAN": {"program": "VASP, shifted towards our DFT code", "charge": 0, "energy_eV": -0.16}, "HSE06": {"program": "our DFT code", "charge": 0, "energy_eV": -0.16, "by_charge_with_fermi_level_at_valence_band_top_eV": {"0": -0.16}}, "rev-vdW-DF2": {"program": "VASP, shifted towards our DFT code", "charge": 0, "energy_eV": -0.22}, "agreement": {"on_the_sign": "they agree", "spread_eV": 0.06, "spread_as_percent_of_the_mean_size": 33}}, "explaining_quantities": {"about": "These are for the first supercell, and the charges that came out stable, except those whose energy is only an estimate. Each functional relaxes from the last one's structure, and stops once it's predicted to gain under 8 meV more (16 in r²SCAN, after its first step), so distances may be a few hundredths of an Å off its own minimum, or still the last one's. One k-point can split bonds that should be equal, by as much as 6% for a soft centre in a narrow gap, and so a splitting of that size doesn't show a real distortion. A guest's move off its site may be false too. Orbitals are Kohn–Sham ones at the supercell's one k-point, which misses the band edges, and count from that functional's own valence-band top with no correction for the cell's charge, so they aren't transition levels. The nearest atoms needn't all be bonded.", "host_band_edges_on_r²SCAN's_structure_with_the_mean_potentials_aligned": {"r²SCAN": {"valence_band_top_eV": 0.0, "conduction_band_bottom_eV": 1.37}, "HSE06": {"valence_band_top_eV": -0.25, "conduction_band_bottom_eV": 1.4}}, "host_static_permittivity_in_r²SCAN_principal_values": [10.5, 10.5, 10.5], "r²SCAN": {"moments_and_shares": "within VASP's atomic spheres", "nearest_atoms_of_the_replaced_atom_Å": {"Al": [2.46, 2.46, 2.48, 2.48]}, "by_charge": {"0": {"no_atom_moved_in_this_functional": true, "nearest_atoms_Å": {"Al": [2.39, 2.39, 2.42, 2.42]}, "guest_off_its_site_Å": 0.0, "largest_move_of_a_host_atom_Å": 0.07, "the_cell's_moment_μB": 0, "highest_filled_orbital": {"eV": -0.14, "percent_on_the_guest": 1}, "lowest_empty_orbital": {"eV": 1.81, "percent_on_the_guest": 1}}}}, "HSE06": {"moments_and_shares": "Hirshfeld's and Voronoi's, in our DFT code", "nearest_atoms_of_the_replaced_atom_Å": {"Al": [2.46, 2.46, 2.49, 2.49]}, "by_charge": {"0": {"nearest_atoms_Å": {"Al": [2.39, 2.4, 2.42, 2.42]}, "guest_off_its_site_Å": 0.0, "largest_move_of_a_host_atom_Å": 0.07, "the_cell's_moment_μB": 0, "highest_filled_orbital": {"eV": -0.15, "percent_on_the_guest": 1}, "lowest_empty_orbital": {"eV": 2.11, "percent_on_the_guest": 2}}}}, "DD-RSH-CAM": {"moments_and_shares": "Hirshfeld's and Voronoi's, in our DFT code", "nearest_atoms_of_the_replaced_atom_Å": {"Al": [2.46, 2.46, 2.49, 2.49]}, "by_charge": {"0": {"nearest_atoms_Å": {"Al": [2.39, 2.39, 2.42, 2.42]}, "guest_off_its_site_Å": 0.0, "largest_move_of_a_host_atom_Å": 0.07, "the_cell's_moment_μB": 0, "highest_filled_orbital": {"eV": -0.16, "percent_on_the_guest": 1}, "lowest_empty_orbital": {"eV": 2.23, "percent_on_the_guest": 2}}}}}, "structure": {"host": {"relaxed_in": "r²SCAN", "relaxed_by": "our DFT code", "cell": {"a": 11.485}, "sites": [["Al", "16e", 0.13, 0.13, 0.13], ["Al", "16e", 0.6246, 0.6246, 0.6246], ["Sb", "4a", 0, 0, 0], ["As", "4b", 0.5, 0.5, 0.5], ["As", "24g", 0.5005, 0.25, 0.25]], "starting_structure": "an ordered model of a disordered alloy, made by putting other elements into a structure from the Materials Project or the Crystallography Open Database and relaxing it with the learned potential PET-OMat"}, "defect_in_r²SCAN": {"supercell_vectors_Å": [[0.0, 11.485, 0.0], [-11.485, 0.0, 0.0], [0.0, 0.0, 11.485]], "the_16_nearest_atoms_from_the_guest_by_charge_Å": {"0": [["Al", -1.46, 1.34, -1.34], ["Al", -1.46, -1.34, 1.34], ["Al", 1.38, 1.4, 1.4], ["Al", 1.38, -1.4, -1.4], ["As", 2.85, 0.0, -2.85], ["As", 2.85, 2.85, 0.01], ["As", 2.85, -2.85, 0.0], ["As", 2.85, 0.0, 2.86], ["As", -0.01, -2.86, -2.86], ["Sb", -0.01, 2.86, -2.86], ["As", -0.01, 2.86, 2.86], ["As", -2.86, -2.86, 0.01], ["As", -2.86, 2.86, 0.0], ["Sb", -0.01, -2.86, 2.87], ["As", -2.86, 0.0, -2.86], ["As", -2.86, 0.0, 2.87]]}}}, "notes": {"on all the methods": ["Charges from +2 to −2 were calculated, in a supercell of 64 atoms whose images lie 11.5 Å apart. There, at one mean-value k-point, away from Γ, VASP relaxed 40 defect structures with PBEsol, and then, with r²SCAN, the best at each charge that the defect held. A relaxation stops, often at its first step in the second functional, once it is predicted to gain under 4 meV more in the first or 8 meV in the second (16 after its first step), and that gain is counted. One that runs out of steps may have up to 50 meV left. The size correction (after Kumagai and Oba) uses a static permittivity of 10.5. Of the structures in PBEsol, 4 began from random distortions on the reported site, at a charge of 0. Where PBEsol left other forms near the best there, the lowest few were relaxed in r²SCAN too. That stage found no clearly lower state that is counted. Each of two sites of As had its own search through the charges. The numbers here are for the site As2, on which the defect costs least in r²SCAN, to within 0.1 eV, in mid-gap.", "At a charge of 0, it has 4 Al at 2.39 to 2.42 Å, where As had 4 Al at 2.46 to 2.49 Å.", "The levels on the other site are only for information, and are from r²SCAN's energies in the first supercell, counted from HSE06's valence-band top. On As1 it costs 0.03 eV more in mid-gap, and has no level in the gap.", "An electron that might trap itself beside it wasn't sought.", "Only the nearest neighbours are listed, so longer bonds may be left out.", "An element's sites are numbered in the order in which the structure lists them.", "Every value leaves out spin–orbit coupling, which in r²SCAN narrows the host's gap by 0.13 eV (9%).", "The host was relaxed with its symmetry kept. On a coarser k-mesh that both codes took, VASP's gap with the supercell's PAW files differs from our DFT code's in HSE06 by +0.020 eV (+1.2%), and in DD-RSH-CAM by +0.085 eV (+4.8%). The conduction-band bottom is set by our DFT code's gap, so depths below it from VASP's cells would change by as much against VASP's own.", "DD-RSH-CAM's share of exact exchange comes from the electronic permittivity in r²SCAN, and wasn't made self-consistent. Fitted to the screening in the random-phase approximation on r²SCAN's bands, its inverse range is 1.18 Å⁻¹.", "The search can still miss a lower structure. In 91 settled defects of a random sample, twelve further random starting structures at each charge that they held lowered the least energy at some Fermi level by over 0.1 eV in 11, in r²SCAN's first supercell. The median of those falls was 0.4 eV (17% of the gap), and the largest 1.9 eV. Counting unstable charges too, 27 of 424 states fell by over 0.1 eV. This record's values include no such further random structures.", "To scale any error here, 0.1 eV is 6% of this crystal's gap in HSE06. The tests and other runs of ours that the methods' notes cite mostly used earlier builds of the programs."], "on r²SCAN": ["Aligned by the mean electrostatic potential, HSE06's valence-band top lies 0.25 eV below r²SCAN's, and its conduction-band bottom 0.03 eV above r²SCAN's, whose gap is 1.37 eV with the supercell's settings. Unless it is said below, a deep level stays put while those edges move, so its depth changes by that edge's shift.", "With r²SCAN, VASP also relaxed the states that are stable or nearly so in a larger supercell, of 128 atoms whose images lie 16.2 Å apart, and corrected them likewise. That changed their energies by 0.00 eV at 0. In that cell they and the perfect crystal were last relaxed with four k-points in place of one, which by itself changed their energies by up to 0.01 eV. The results include those changes, while the structures are the first cell's. Any other charge takes the change of the nearest one that was repeated. Counting from the valence-band top, the first cell alone gave no level in the gap.", "The defect is neutral at every Fermi level, with no level in the gap.", "These energies put the crystal 20 meV per atom above its competing phases of other formulas, which is within the functional's error, so it is taken as level with them, which narrows the chemical potentials' range or fixes them.", "With the Fermi level at the valence-band top, the formation energy is 2.24 eV at a charge of +2. By these runs that charge is never stable, and in a larger cell the defect may not keep it.", "The chemical potentials rest on energies at 0 K in r²SCAN, by our DFT code, of the elements, the host and any competing phases, each relaxed within its symmetry and searched for lower magnetic states in small cells. Those phases were picked from lists of known and predicted crystals by earlier calculations and learned potentials' estimates, so one may have been missed. Unmeasured cells that seem to be only the host with a little of the guest weren't counted.", "The formation energy depends only on the difference between the two chemical potentials, and other pairs may give the same."], "on HSE06": ["Our DFT code then relaxed the perfect cell and two of the defect's structures in HSE06, on the same lattice. The perfect cell's atoms moved by up to 0.01 Å, which gained 0.00 eV, and the defect's structures were given the same moves beforehand. The valence-band top and the gap of 1.66 eV are HSE06's by our DFT code for the crystal's own cell, whose atoms were relaxed likewise, but on a k-mesh and with its symmetry kept. That widened the gap by 0.01 eV.", "At each structure's end our DFT code searched for a lower electronic state, with the net spin free. The atoms were held in that search, so it can miss a state that is lower only once they have moved. For the states that count it found none more than 0.03 eV lower.", "With r²SCAN, VASP also relaxed the states that are stable or nearly so in a larger supercell, of 128 atoms whose images lie 16.2 Å apart, and corrected them likewise. That changed their energies by 0.00 eV at 0. In that cell they and the perfect crystal were last relaxed with four k-points in place of one, which by itself changed their energies by up to 0.01 eV. HSE06 wasn't run in that cell, and its energies at those charges are given the same changes. Any other charge takes the change of the nearest one that was repeated.", "The defect is neutral at every Fermi level, with no level found in the gap. No positive state was found to be stable in the gap. No negative state was found to be stable in the gap.", "Counting from the valence-band top, the study from r²SCAN's energies, in HSE06's gap of 1.65 eV on r²SCAN's structure, has no level in the gap.", "The defect's own relaxation in HSE06 gained 0.05 eV at +2 and 0.00 eV at 0."], "on DD-RSH-CAM": ["Our DFT code then relaxed the perfect cell and two of the defect's structures in DD-RSH-CAM, on the same lattice. The perfect cell's atoms moved by up to 0.01 Å, which gained 0.00 eV, and the defect's structures were given the same moves beforehand. The valence-band top and the gap of 1.78 eV are DD-RSH-CAM's by our DFT code for the crystal's own cell, whose atoms were relaxed likewise, but on a k-mesh and with its symmetry kept. That hardly changed the gap. DD-RSH-CAM's share of exact exchange falls from 100% at short range to 12% at long range, which is the inverse of the crystal's electronic permittivity, and is half way between at 0.4 Å.", "At each structure's end our DFT code searched for a lower electronic state, with the net spin free. The atoms were held in that search, so it can miss a state that is lower only once they have moved. For the states that count it found none more than 0.03 eV lower.", "With r²SCAN, VASP also relaxed the states that are stable or nearly so in a larger supercell, of 128 atoms whose images lie 16.2 Å apart, and corrected them likewise. That changed their energies by 0.00 eV at 0. In that cell they and the perfect crystal were last relaxed with four k-points in place of one, which by itself changed their energies by up to 0.01 eV. DD-RSH-CAM wasn't run in that cell, and its energies at those charges are given the same changes. Any other charge takes the change of the nearest one that was repeated.", "The defect is neutral at every Fermi level, with no level found in the gap. No positive state was found to be stable in the gap. No negative state was found to be stable in the gap.", "Counting from the valence-band top, the study from r²SCAN's energies, in HSE06's gap of 1.7 eV, has no level in the gap.", "The defect's own relaxation in DD-RSH-CAM gained 0.03 eV at +2 and 0.00 eV at 0."]}, "run_times": ["HSE06 single point, with a search for lower states, in our DFT code (64 atoms): 121 s on 8 vCPUs (AMD EPYC).", "HSE06 relaxation, with a search for lower states, in our DFT code, 3 runs (64 atoms): 130 to 267 s each on 8 vCPUs (AMD EPYC, Intel Xeon).", "HSE06 band edges of the host in our DFT code (16 atoms): 17 s on 16 vCPUs (AMD EPYC).", "HSE06 relaxation of the host's own cell in our DFT code (16 atoms): 30 s on 8 vCPUs (AMD EPYC).", "HSE06 band edges of the host in our DFT code (16 atoms): 30 s on 8 vCPUs (AMD EPYC).", "DD-RSH-CAM single point, with a search for lower states, in our DFT code (64 atoms): 166 s on 8 vCPUs (AMD EPYC).", "DD-RSH-CAM relaxation, with a search for lower states, in our DFT code, 3 runs (64 atoms): 114 to 531 s each on 8 vCPUs (AMD EPYC, Intel Xeon).", "DD-RSH-CAM band edges of the host in our DFT code (16 atoms): 21 s on 16 vCPUs (AMD EPYC).", "DD-RSH-CAM relaxation of the host's own cell in our DFT code (16 atoms): 45 s on 8 vCPUs (AMD EPYC).", "HSE06 single point of a reference in our DFT code, 2 runs (2 to 4 atoms): 9 to 28 s each on 8 vCPUs (AMD EPYC).", "r²SCAN single point, with a search for lower states, in our DFT code, 2 runs (64 atoms): 60 to 87 s each on 8 vCPUs (Intel Xeon).", "r²SCAN single point of a reference in our DFT code, 2 runs (2 to 4 atoms): 3 to 5 s each on 8 vCPUs (AMD EPYC)."]}